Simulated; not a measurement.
{"formula": "Sr2PdCuIn4", "space_group": "Amm2", "property": "Bader charges", "method": {"name": "r²SCAN, with Bader's analysis of the density", "program": "our DFT code", "known_error": "In our tests on over 100 crystals, our DFT code's and VASP's mean charges of an element differed by 0.01 e in the median, and by about 0.3 e at most, in perchlorates, where our DFT code's match a calculation with all the electrons."}, "notes": ["Sites are numbered by element in the order of the structure's list, and are given only where an element's atoms differ by 0.05 e or more.", "A Bader charge is not an oxidation state: in a salt it's usually smaller, and in an alloy it also counts how the atoms share the space.", "Our own script averages the atoms' charges, and gives any maximum of the density on a bond between two like atoms of a non-metal or metalloid to those atoms.", "Electrons between the atoms, as in an electride, count as an atom's unless the density has a maximum there."], "values": {"mean_charges_e": {"Sr": 1.35, "Pd": -1.05, "Cu": -0.64, "In": -0.25}, "charges_of_unlike_sites_e": {"In1": -0.2, "In2": -0.3}, "mean_basin_volumes_Å3": {"Sr": 20.3, "Pd": 24.6, "Cu": 19.7, "In": 28.2}}, "structure": {"cell": {"a": 7.804, "b": 4.466, "c": 11.335}, "sites": [["Sr", "2a", 0, 0, 0], ["Sr", "2b", 0.5, 0, 0.1126], ["Pd", "2a", 0, 0, 0.2775], ["Cu", "2b", 0.5, 0, 0.8318], ["In", "4c", 0.1989, 0, 0.7139], ["In", "4c", 0.3085, 0, 0.4008]], "relaxed_in": "r²SCAN", "starting_structure": "a calculated one from the Open Quantum Materials Database"}, "ground_state": {"method": "r²SCAN", "program": "our DFT code", "energy_above_hull_meV_per_atom": 37, "magnetic_order": "none"}, "run_times": {"this_property": ["Our DFT code, r²SCAN single point with Bader charges (8 atoms, 540 k-points): 55 s on 4 vCPUs (AMD EPYC)."]}}